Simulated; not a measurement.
{"formula": "C6H16MgO8", "space_group": "P2_1/c", "property": "refractive index and optical absorption", "method": {"name": "r²SCAN+rVV10 by independent particles, moved to HSE06's gap, without excitons, local fields, phonons or spin–orbit coupling", "program": "dft", "known_error": "In our tests on 54 crystals with direct gaps over 1.2 eV, it missed the refractive index measured below the gap by 3% on average, while Abbe numbers were about a quarter too high, and absorption near the edge was often only half the measured."}, "notes": ["Local fields would lower the index and the absorption most for light polarised perpendicular to its chains.", "The onsets share the error of HSE06's gap. In our tests on 19 crystals other than halides to which it gave over 6 eV, HSE06 missed the measured gap, mostly an edge of absorption, by 0.65 eV on average, and was usually too narrow.", "Coordinates of k are in the reciprocal axes of the conventional cell.", "The remaining notes are on the crystal's structure and ground state.", "The gap in r²SCAN+rVV10 is typically 20 to 30% too narrow, by our tests."], "values": {"refractive_index_at_long_wavelengths": 1.53, "electronic_permittivity": 2.33, "refractive_index_at_589_nm": 1.54, "refractive_index_at_589_nm_by_polarisation": {"at 4° from a": 1.53, "along b": 1.53, "nearly perpendicular to the ab plane": 1.56}, "birefringence_at_long_wavelengths": 0.03, "birefringence_at_589_nm": 0.032, "abbe_number": 68, "onset_of_direct_absorption_at_1_per_μm_eV": 7.28, "onset_above_band_gap_eV": 0.03, "onset_of_direct_absorption_at_10_per_μm_eV": 7.53, "direct_absorption_at_589_nm_per_μm": 0, "efficiency_of_an_ideal_solar_cell_0.5_μm_thick_by_direct_absorption_percent": 0.0}, "structure": {"cell": {"a": 4.682, "b": 9.566, "c": 11.75, "beta": 99.72}, "sites": [["Mg", "2a", 0, 0, 0], ["H", "4e", 0.1261, 0.1967, 0.8785], ["H", "4e", 0.1859, 0.6922, 0.3532], ["H", "4e", 0.2213, 0.0558, 0.4281], ["H", "4e", 0.2735, 0.6168, 0.9769], ["H", "4e", 0.3336, 0.1517, 0.6363], ["H", "4e", 0.4135, 0.1794, 0.9752], ["H", "4e", 0.345, 0.5254, 0.1771], ["H", "4e", 0.4052, 0.5649, 0.3743], ["C", "4e", 0.2971, 0.5957, 0.7402], ["C", "4e", 0.3863, 0.5253, 0.9502], ["C", "4e", 0.4779, 0.0615, 0.6557], ["O", "4e", 0.11, 0.6883, 0.7484], ["O", "4e", 0.203, 0.1802, 0.9613], ["O", "4e", 0.2585, 0.617, 0.4088], ["O", "4e", 0.3035, 0.5279, 0.6475]], "relaxed_in": "r²SCAN+rVV10", "starting_structure": "a measured one from the Crystallography Open Database"}, "ground_state": {"method": "r²SCAN+rVV10", "program": "dft", "energy_above_hull_meV_per_atom": 50, "magnetic_order": "none"}, "notes_on_the_results": {"notes": ["Every transition is moved up by 1.28 eV, which makes the least direct gap 7.25 eV, as in HSE06. That is also its band gap.", "The transition across r²SCAN+rVV10's least direct gap, at the zone-boundary point k = (0.5, 0, 0), is weak: its Kane energy 2|p|²/m is 0.11 eV, as a mean over polarisations. That is summed over the 2 transitions within about 0.03 eV of the lowest. The first transition at that point whose mean Kane energy is 1 eV or more lies 0.66 eV higher.", "Some polarisation reaches 1 per μm at 7.26 eV, and at 7.38 eV all of them do, a spread of 0.12 eV. The first polarisation lies nearly perpendicular to the ab plane and the last along a, 84° apart.", "Up to 14 eV, the mean ε₂, smoothed, has peaks of 2.6 at 8.1 eV, 1.7 at 9.7 eV and 1.4 at 10.4 eV.", "The remaining notes are on the crystal's structure and ground state.", "Its volume ends 6% smaller than in the measured structure from which it began. The calculation leaves out thermal and zero-point expansion."]}, "run_times": {"this_property": ["HSE06 single point with band energies (62 atoms, 12 k-points, bands at 7 k-points): 49 s on 16 vCPUs (AMD EPYC).", "r²SCAN+rVV10 single point with independent-particle optics, 2 runs (62 atoms, 45 k-points): 25 s (1 k-point for the optics, 101 empty bands) and 4.3 min (144 empty bands) on 16 vCPUs (AMD EPYC).", "Together these used 88 vCPU-minutes."]}}